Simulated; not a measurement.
{"material": "amorphous SiO₂/largely crystalline HfO₂ with an oxide layer of 75% Be and 25% In", "family": "dipole layers between amorphous silica and largely crystalline hafnia", "design": {"dopant": "In", "codopant": "Be", "share": 75}, "added_cations_1e14_per_cm2": {"Be": 5.44, "In": 1.81}, "method": "Learned potentials made this structure. NEP89 quenched the two films, and PET-MAD relaxed them, and then, with every mass set to 25 u, melted the middle of the stack at 5000 K, held it at 3200 K for 4.5 ps, cooled it to 1400 K in 9 ps and then to 100 K, and relaxed it. r²SCAN at 500 eV (PAW, Γ point, dipole correction) then relaxed it for up to 12 steps, towards 0.12 eV/Å. Atoms tagged 0 stayed where the potentials put them, and those tagged 2 moved as one body. The undoped stacks' and crystalline oxides' values were calculated beforehand in the DFT code, with the same PAW files. A threshold shift is the vacuum step of a blank, which is the same stack with a layer of HfO₂, less this stack's.", "check_against_measurements": "This method missed its check: for six elements, differences between mean shifts were 0.32 V off, where 0.25 was allowed and predicting no change gives 0.44. That supports a large change's direction, and not its size. The other quantities are unchecked. No measured shift was compared for Be. No measured shift was compared for In.", "limits": "There is no silicon channel, gate metal or fixed charge, and the layer was put at the interface by hand. The potentials have no explicit long-range electrostatics. PET-MAD's energies favour large dipoles more than r²SCAN's do, so it probably exaggerates differences between layers. The slab's free faces can set its gap. The melt's height is fixed by an assumed volume for each oxide, which the added thickness mostly repeats.", "note": "This is one small glass. Its step scatters from glass to glass by 0.6 to 1.2 V, depending on the layer, so only the mean of many is a prediction. A state's shares are as the DFT code divides it among the atoms, and another division would give other shares.", "zero_of_the_shifts": "The blank only adds HfO₂ to HfO₂, which should shift nothing, yet its vacuum step lies 0.26 ± 0.05 V from that of the stack with no layer, for an unknown cause. So the zero of these shifts is unsure by about that much, and those from the blank were mostly more negative than the measured ones.", "threshold_shift_of_all_cells_V": {"mean": 0.143, "standard_error": 0.076, "cells": 128, "mean_from_the_stack_with_no_layer": 0.407}, "r2SCAN": {"vacuum_step_hafnia_less_silica_eV": -0.525, "slab_gap_eV": 3.681, "highest_filled_state_shares": {"O": 0.95, "Si": 0.0, "Hf": 0.04, "Be": 0.0, "In": 0.01}, "lowest_empty_state_shares": {"O": 0.49, "Si": 0.02, "Hf": 0.24, "Be": 0.01, "In": 0.24}, "threshold_shift_V": -1.86, "largest_force_left_eV_per_angstrom": 0.087, "dopants": {"Be": {"effective_coordination_number": 3.26, "oxygen_bond_angstrom": 1.588, "share_of_its_oxygens_on_Si": 0.41, "share_of_its_oxygens_on_Hf": 0.71}, "In": {"effective_coordination_number": 4.9, "oxygen_bond_angstrom": 2.143, "share_of_its_oxygens_on_Si": 0.36, "share_of_its_oxygens_on_Hf": 1.0}}, "Si_O_Si_bridges": 39, "oxygens_on_one_Si": 18, "O_O_bonds": 0}, "structure_from_the_learned_potentials": {"cell_angstrom": [10.5, 10.5, 28.0], "elements": "O Si Si Si O O O Si O O O Si Si O Si O Si Si Si O Si O O Si O O O Si Si O O O O O Si O O Si O O Si O O O O Si O O Si O O O O Si O Si O O O Si Si O O Si O O O O O O O O Hf O O Hf O O O O Hf O O Hf Hf O Hf O O O Hf O Hf O O O O O Hf O Hf O O O Hf O O Hf O O Hf Hf O O Hf O O O O Hf Hf O O O O Hf O Hf O O Hf O O O Hf O O O Hf O Hf O O Hf Be O O In Be Be Be O O Be O O O In O Be O", "tags": "11100011111001000110111001011001110001011000001100101011000001110010000121212211121221122211111221212111221211112122221122111122221211222222112111111111111111111", "positions_angstrom": [[4.964, 3.687, 17.095], [4.33, 3.703, 15.579], [6.61, 7.014, 9.144], [1.159, 3.825, 5.946], [6.919, 7.622, 5.962], [6.469, 1.469, 6.183], [0.052, 4.027, 9.787], [10.38, 2.678, 10.626], [2.986, 0.878, 12.886], [7.823, 0.642, 11.334], [3.381, 1.216, 10.424], [8.874, 3.632, 6.272], [10.361, 4.846, 8.447], [8.228, 9.906, 13.985], [3.841, 4.795, 5.75], [1.033, 4.197, 7.533], [7.846, 0.888, 6.861], [7.148, 1.041, 9.917], [4.202, 10.389, 10.002], [4.77, 3.497, 5.351], [6.164, 4.169, 10.253], [1.166, 2.303, 11.59], [4.78, 7.116, 12.8], [8.081, 8.376, 6.846], [1.217, 0.791, 8.183], [9.403, 3.242, 11.765], [1.856, 8.238, 7.364], [0.201, 7.264, 15.741], [0.441, 0.042, 9.39], [8.982, 2.022, 6.565], [10.392, 9.069, 8.816], [6.223, 4.25, 11.88], [3.982, 9.117, 10.998], [6.087, 7.683, 10.52], [2.26, 1.358, 7.08], [3.602, 4.779, 7.349], [3.718, 9.927, 8.573], [0.998, 0.458, 15.732], [2.317, 4.683, 5.158], [7.002, 2.71, 10.17], [1.376, 3.352, 15.396], [7.567, 8.204, 8.405], [1.594, 2.268, 5.931], [10.159, 4.002, 5.32], [4.715, 6.122, 5.428], [6.066, 3.047, 6.234], [0.349, 3.688, 16.619], [5.72, 0.34, 9.868], [0.318, 7.854, 7.839], [0.245, 6.421, 8.613], [9.964, 1.336, 9.811], [8.157, 9.908, 6.304], [0.392, 3.636, 14.141], [4.162, 3.597, 8.292], [8.14, 2.706, 16.517], [5.192, 8.311, 11.751], [7.372, 3.883, 5.71], [3.384, 2.216, 7.892], [7.768, 0.681, 8.446], [3.17, 9.232, 7.197], [5.41, 7.195, 6.438], [4.57, 4.04, 9.812], [6.992, 5.465, 9.657], [2.203, 1.012, 11.524], [5.585, 6.609, 7.953], [2.811, 0.039, 6.304], [4.542, 2.278, 14.904], [9.612, 7.793, 6.718], [8.996, 4.578, 7.594], [4.389, 8.449, 6.506], [5.712, 3.369, 7.806], [9.214, 1.709, 13.568], [4.177, 0.029, 22.414], [5.542, 9.666, 15.357], [5.65, 0.03, 21.029], [4.698, 3.288, 19.06], [2.885, 8.786, 22.786], [8.17, 7.028, 20.834], [6.364, 1.255, 13.302], [4.142, 8.846, 18.482], [4.62, 0.497, 14.037], [8.173, 3.529, 20.836], [3.986, 1.55, 18.609], [4.177, 3.529, 22.416], [6.761, 5.282, 21.32], [6.31, 7.746, 17.165], [4.643, 7.898, 14.97], [5.644, 7.03, 21.026], [0.078, 1.779, 22.837], [0.078, 8.78, 22.839], [8.47, 10.144, 18.821], [9.513, 8.538, 18.842], [7.864, 3.524, 18.389], [6.503, 2.214, 19.18], [6.662, 7.31, 14.619], [2.924, 0.03, 20.828], [5.325, 8.778, 22.842], [4.164, 5.514, 18.701], [9.429, 3.529, 22.417], [1.375, 7.649, 14.741], [1.511, 5.284, 21.315], [9.447, 4.838, 18.75], [3.359, 9.222, 14.209], [1.846, 1.816, 15.473], [1.514, 1.781, 21.313], [0.393, 7.032, 21.024], [1.701, 8.628, 19.247], [6.764, 1.779, 21.322], [1.801, 10.225, 16.914], [3.879, 6.951, 16.563], [10.251, 6.724, 18.918], [7.622, 8.884, 15.619], [5.649, 3.53, 21.029], [9.928, 0.818, 15.905], [1.514, 8.782, 21.312], [0.398, 0.031, 21.023], [0.076, 5.281, 22.839], [5.323, 5.281, 22.842], [7.577, 5.079, 16.761], [5.727, 5.801, 17.272], [9.427, 7.03, 22.416], [8.175, 0.023, 20.836], [6.519, 4.932, 19.082], [5.923, 9.459, 12.604], [9.919, 5.943, 15.272], [2.781, 10.463, 18.662], [2.922, 3.532, 20.832], [9.432, 0.027, 22.415], [8.136, 5.282, 22.79], [8.138, 1.782, 22.791], [8.965, 4.277, 15.495], [2.882, 5.286, 22.786], [5.149, 5.049, 15.09], [7.823, 10.451, 16.97], [6.763, 8.78, 21.319], [2.918, 7.039, 20.83], [0.397, 3.532, 21.024], [2.886, 1.782, 22.785], [4.174, 7.032, 22.414], [5.326, 1.779, 22.842], [2.892, 7.064, 18.418], [6.784, 9.134, 19.243], [8.136, 8.779, 22.792], [7.609, 2.577, 12.56], [1.813, 8.989, 14.244], [9.182, 1.701, 18.502], [0.892, 6.962, 17.249], [6.302, 5.633, 13.45], [10.262, 2.733, 13.092], [8.777, 1.333, 16.841], [5.689, 8.674, 18.278], [1.493, 1.66, 19.23], [9.474, 8.308, 15.975], [7.212, 10.368, 12.782], [7.794, 4.159, 13.873], [0.782, 10.175, 14.309], [1.459, 5.513, 19.236], [0.432, 3.279, 18.656], [1.283, 10.325, 10.782], [9.483, 0.35, 14.322], [2.763, 4.171, 15.524]]}, "structure_after_r2SCAN": {"cell_angstrom": [10.5, 10.5, 28.0], "elements": "O Si Si Si O O O Si O O O Si Si O Si O Si Si Si O Si O O Si O O O Si Si O O O O O Si O O Si O O Si O O O O Si O O Si O O O O Si O Si O O O Si Si O O Si O O O O O O O O Hf O O Hf O O O O Hf O O Hf Hf O Hf O O O Hf O Hf O O O O O Hf O Hf O O O Hf O O Hf O O Hf Hf O O Hf O O O O Hf Hf O O O O Hf O Hf O O Hf O O O Hf O O O Hf O Hf O O Hf Be O O In Be Be Be O O Be O O O In O Be O", "tags": "11100011111001000110111001011001110001011000001100101011000001110010000121212211121221122211111221212111221211112122221122111122221211222222112111111111111111111", "positions_angstrom": [[4.717, 3.552, 17.15], [4.086, 3.581, 15.634], [6.608, 7.001, 9.154], [1.159, 3.825, 5.946], [6.919, 7.622, 5.962], [6.469, 1.469, 6.183], [-0.09, 4.031, 9.8], [10.373, 2.659, 10.636], [2.816, 0.809, 12.901], [7.757, 0.614, 11.381], [3.507, 1.152, 10.49], [8.874, 3.632, 6.272], [10.361, 4.846, 8.447], [7.988, 9.881, 14.037], [3.841, 4.795, 5.75], [1.033, 4.197, 7.533], [7.846, 0.888, 6.861], [7.136, 0.988, 9.928], [4.234, 10.295, 10.017], [4.77, 3.497, 5.351], [6.138, 4.155, 10.247], [1.3, 2.363, 11.347], [4.643, 7.029, 12.785], [8.081, 8.376, 6.846], [1.217, 0.791, 8.183], [9.37, 3.07, 11.825], [1.856, 8.238, 7.364], [-0.104, 7.152, 15.79], [0.426, 0.044, 9.38], [8.982, 2.022, 6.565], [10.392, 9.069, 8.816], [6.167, 4.239, 11.869], [3.932, 8.998, 10.949], [6.082, 7.635, 10.545], [2.26, 1.358, 7.08], [3.602, 4.779, 7.349], [3.718, 9.927, 8.573], [0.696, 0.341, 15.839], [2.317, 4.683, 5.158], [6.931, 2.662, 10.185], [1.132, 3.23, 15.507], [7.567, 8.204, 8.405], [1.594, 2.268, 5.931], [10.159, 4.002, 5.32], [4.715, 6.122, 5.428], [6.066, 3.047, 6.234], [0.036, 3.569, 16.677], [5.767, 0.177, 9.846], [0.318, 7.854, 7.839], [0.245, 6.421, 8.613], [9.928, 1.304, 9.826], [8.157, 9.908, 6.304], [0.3, 3.538, 14.169], [4.162, 3.597, 8.292], [7.812, 2.58, 16.619], [5.112, 8.211, 11.762], [7.372, 3.883, 5.71], [3.384, 2.216, 7.892], [7.768, 0.681, 8.446], [3.17, 9.232, 7.197], [5.41, 7.195, 6.438], [4.545, 4.045, 9.805], [6.982, 5.433, 9.638], [2.214, 1.013, 11.462], [5.585, 6.609, 7.953], [2.811, 0.039, 6.304], [4.304, 2.165, 14.939], [9.612, 7.793, 6.718], [8.996, 4.578, 7.594], [4.389, 8.449, 6.506], [5.712, 3.369, 7.806], [8.925, 1.726, 13.754], [3.757, -0.157, 22.48], [5.295, 9.589, 15.377], [5.229, -0.156, 21.095], [4.301, 3.152, 19.112], [2.464, 8.601, 22.852], [7.749, 6.842, 20.901], [6.137, 1.231, 13.242], [3.751, 8.702, 18.54], [4.428, 0.402, 14.047], [7.752, 3.343, 20.902], [3.552, 1.44, 18.631], [3.757, 3.344, 22.483], [6.341, 5.096, 21.386], [5.893, 7.648, 17.157], [4.381, 7.803, 15.068], [5.224, 6.845, 21.093], [-0.342, 1.593, 22.903], [-0.343, 8.595, 22.905], [8.071, 9.981, 18.902], [9.098, 8.368, 18.889], [7.474, 3.354, 18.493], [6.092, 2.046, 19.246], [6.414, 7.244, 14.672], [2.504, -0.156, 20.894], [4.905, 8.592, 22.908], [3.756, 5.329, 18.735], [9.009, 3.343, 22.483], [1.051, 7.573, 14.783], [1.09, 5.098, 21.381], [9.058, 4.684, 18.81], [3.106, 9.11, 14.262], [1.576, 1.69, 15.665], [1.094, 1.596, 21.38], [-0.027, 6.847, 21.09], [1.284, 8.428, 19.312], [6.344, 1.594, 21.388], [1.458, 10.024, 16.987], [3.528, 6.821, 16.61], [9.889, 6.577, 18.973], [7.352, 8.824, 15.631], [5.229, 3.345, 21.096], [9.629, 0.713, 16.024], [1.093, 8.596, 21.378], [-0.022, -0.155, 21.089], [-0.345, 5.095, 22.906], [4.902, 5.095, 22.909], [7.226, 4.98, 16.833], [5.375, 5.672, 17.36], [9.007, 6.844, 22.482], [7.755, -0.162, 20.902], [6.128, 4.782, 19.16], [5.781, 9.394, 12.621], [9.62, 5.817, 15.338], [2.39, 10.317, 18.742], [2.502, 3.346, 20.899], [9.012, -0.158, 22.482], [7.715, 5.096, 22.856], [7.718, 1.596, 22.857], [8.632, 4.178, 15.635], [2.462, 5.1, 22.852], [4.873, 4.938, 15.114], [7.496, 10.334, 17.04], [6.342, 8.594, 21.386], [2.497, 6.853, 20.896], [-0.024, 3.346, 21.09], [2.465, 1.597, 22.851], [3.754, 6.846, 22.481], [4.905, 1.594, 22.908], [2.509, 6.91, 18.448], [6.381, 8.966, 19.288], [7.715, 8.593, 22.859], [7.433, 2.533, 12.553], [1.54, 8.916, 14.322], [8.8, 1.557, 18.611], [0.56, 6.826, 17.302], [6.099, 5.556, 13.523], [9.97, 2.713, 13.26], [8.452, 1.204, 16.959], [5.29, 8.554, 18.301], [1.066, 1.456, 19.295], [9.176, 8.202, 16.016], [7.031, 10.343, 12.808], [7.588, 4.085, 13.925], [0.513, 10.122, 14.384], [1.061, 5.33, 19.294], [0.059, 3.124, 18.718], [1.313, 10.321, 10.73], [9.212, 0.325, 14.43], [2.52, 4.036, 15.668]]}, "run_times": ["melt and quench of 2 cells with the learned potential PET-MAD, 64 runs (161 atoms): 4,097 to 6,039 s each on 4 vCPUs (AMD EPYC).", "r²SCAN relaxation, 128 runs (161 atoms): 120 to 942 s each on 16 vCPUs (AMD EPYC, Intel Xeon).", "HSE06 single point, 4 runs (161 atoms): 430 to 622 s each on 16 vCPUs (AMD EPYC)."]}